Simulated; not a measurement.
{"formula": "OsOBr2", "space_group": "Immm", "property": "Bader charges", "method": {"name": "r²SCAN+rVV10, with Bader's analysis of the density", "program": "our DFT code", "known_error": "In our tests on over 100 crystals, our DFT code's and VASP's mean charges of an element differed by 0.01 e in the median, and by about 0.3 e at most, in perchlorates, where our DFT code's match a calculation with all the electrons."}, "notes": ["A Bader charge is not an oxidation state: in a salt it's usually smaller, and in an alloy it also counts how the atoms share the space.", "Our own script averages the atoms' charges, and gives any maximum of the density on a bond between two like atoms of a non-metal or metalloid to those atoms.", "The values leave out spin–orbit coupling.", "The remaining notes are on the crystal's structure and ground state.", "Without a U, the gap in r²SCAN+rVV10 of a compound with moments on an open d shell can be several times too narrow.", "r²SCAN+rVV10 can choose the wrong magnetic order, or give one to a crystal that really has none."], "caution": "The crystal's structure or ground state is in some doubt; see the notes after the results.", "structure": {"cell": {"a": 3.701, "b": 3.767, "c": 11.911}, "sites": [["Os", "2a", 0, 0, 0], ["O", "2b", 0, 0.5, 0.5], ["Br", "4j", 0.5, 0, 0.3577]], "relaxed_in": "r²SCAN+rVV10", "starting_structure": "a calculated one from the Open Quantum Materials Database"}, "values": {"mean_charges_e": {"Os": 1.51, "O": -0.94, "Br": -0.28}, "mean_basin_volumes_Å3": {"Os": 14.4, "O": 12.4, "Br": 28.1}}, "ground_state": {"method": "r²SCAN+rVV10", "program": "our DFT code", "energy_above_hull_meV_per_atom": 0, "magnetic_order": "antiferromagnetic"}, "notes_on_the_results": {"notes": ["The remaining notes are on the crystal's structure and ground state.", "The ground state leaves out spin–orbit coupling, which is strong on Os, and can change or remove the moments, and with them the order and any gap.", "By the formula's charges, its Os has four 5d electrons, and in an octahedron spin–orbit coupling usually leaves such an ion with no moment (J = 0). So the real crystal may well have no moments on Os, and no order of them. In our tests K₂OsBr₆ and Ba₂YIrO₆ kept their moments even with the coupling, though both are really non-magnetic (Warzanowski et al., doi:10.1103/PhysRevB.108.125120, 2023; and Hammerath et al., arXiv:1707.06027, 2017)."]}, "run_times": {"this_property": ["Our DFT code, r²SCAN+rVV10 single point with Bader charges (8 atoms, 240 k-points, spin-polarised): 20 s on 16 vCPUs (Intel Xeon)."]}}